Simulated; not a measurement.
{"formula": "Fe2VSn", "space_group": "Fm-3m", "property": "relaxed structure and ground state", "method": {"name": "r²SCAN", "program": "ABINIT 10.8.3", "in_general": "The crystal is relaxed with density functional theory in ABINIT, a plane-wave PAW code, using r²SCAN, a meta-GGA functional, with spin. DFT starts from a learned potential's guess (PET-MAD or PET-OMat) where that lies near the starting structure, and from the starting structure too where the guess goes far. A few collinear magnetic orders are tried wherever a moment survives, and the relaxation keeps the starting symmetry unless such an order lowers it. All this is at 0 K, for perfectly ordered crystals, without zero-point energy, spin–orbit coupling, a Hubbard U or long-range dispersion forces. ABINIT's PAW files are the JTH set, which was made with PBE.", "caveats": ["Grey tin, the reference for Sn, really lies about 0.02 eV per atom below white tin, the metal (Mehl et al., arXiv:2010.07168), and r²SCAN makes that 0.13. So a metal's formation energy can be about 0.1 eV too high for each Sn atom, as our fit to measured intermetallics also finds, with a wide scatter. That changes its energy above competing phases only as far as elemental Sn is one of those competing phases.", "In our tests r²SCAN made most magnetic metals' net moments too large, a few by over half. A weak moment can be several times too large, and even a large one may not be real.", "r²SCAN puts the magnetic metals Cr, Fe and Co too low in energy beside many of their compounds, so one that has been made can seem unstable, most of all where that element is among its competing phases. In our tests, the formation energies of CoSb, Co₂P, Zr₂Co, HfCo₂, FeGe, FeSi and Cr₃Si lay about 0.1 to 0.2 eV per atom above measured ones, but those of Pt's alloys with Cr or Fe (CrPt₃, FePt, FePt₃ and Fe₃Pt) lay about as far below."]}, "notes": ["r²SCAN puts the magnetic metals Cr, Fe and Co too low in energy beside many of their compounds, so one that has been made can seem unstable, most of all where that element is among its competing phases. In our tests, the formation energies of CoSb, Co₂P, Zr₂Co, HfCo₂, FeGe, FeSi and Cr₃Si lay about 0.1 to 0.2 eV per atom above measured ones, but those of Pt's alloys with Cr or Fe (CrPt₃, FePt, FePt₃ and Fe₃Pt) lay about as far below. Grey tin, the reference for Sn, really lies about 0.02 eV per atom below white tin, the metal (Mehl et al., arXiv:2010.07168), and r²SCAN makes that 0.13. So a metal's formation energy can be about 0.1 eV too high for each Sn atom, as our fit to measured intermetallics also finds, with a wide scatter. That changes its energy above competing phases only as far as elemental Sn is one of those competing phases.", "In our tests r²SCAN made most magnetic metals' net moments too large, a few by over half. A weak moment can be several times too large, and even a large one may not be real."], "structure": {"cell": {"a": 6.041}, "sites": [["Fe", "8c", 0.25, 0.25, 0.25], ["V", "4a", 0, 0, 0], ["Sn", "4b", 0.5, 0.5, 0.5]], "relaxed_in": "r²SCAN", "starting_structure": "a measured one from the Crystallography Open Database", "before_relaxation": {"space_group": "Fm-3m", "cell": {"a": 5.959}, "sites": [["Fe", "8c", 0.25, 0.25, 0.25], ["V", "4a", 0, 0, 0], ["Sn", "4b", 0.5, 0.5, 0.5]]}}, "values": {"volume_Å3_per_atom": 13.78, "density_g_per_cm3": 8.48, "formation_energy_eV_per_atom": 0.043, "band_gap_eV": 0.0, "magnetic_order": "antiferromagnetic", "net_spin_moment_μB_per_formula_unit": 0.0, "largest_atomic_spin_moment_μB": 2.22}, "measured": ["Measured at an unlisted temperature: a = 5.959 Å (Buschow et al., Journal of Magnetism and Magnetic Materials 38, 1, 1983; COD 1523356). The relaxed volume is 4.2% larger."], "notes_on_the_results": {"notes": ["Relaxed Fe₂VSn: space group Fm-3m, 4 atoms in the primitive cell, 13.78 Å³ per atom, 8.48 g/cm³", "Neighbours: Fe has 4 Sn at 2.62 Å, 4 V at 2.62 Å and 6 Fe at 3.02 Å. V has 8 Fe at 2.62 Å and 6 Sn at 3.02 Å. Sn has 8 Fe at 2.62 Å and 6 V at 3.02 Å.", "Formation energy: 0.043 eV per atom, from ferromagnetic bcc Fe (space group Im-3m), bcc V (space group Im-3m) and grey Sn (space group Fd-3m).", "Magnetism: antiferromagnetic, with no net moment. Spins are opposed in 1/3 of the Fe–Fe pairs at 3.02 Å and in 2/3 at 4.27 Å. The spins form alternating (100) layers, 3.0 Å apart. The moments within atomic spheres, whose radii are about 0.4 of each atom's shortest bond and so grow with it, are Fe ±2.22 μB.", "This is the lowest state found from nine collinear starts (one more did not converge). On the structure relaxed from parallel spins, rougher runs with fewer k-points give the states these energies in meV per Fe, by the share of pairs that are opposed: this order (1/3 of Fe–Fe at 3.05 Å), −556; half of Fe–Fe at 3.05 Å, −545; Fe opposed to V (all of Fe–V at 2.64 Å and none of Fe–Fe at 3.05 Å) (1.3 μB on V), −474; Fe opposed to V (all of Fe–V at 2.64 Å and none of Fe–Fe at 3.05 Å) (1.4 μB on V), 0. With the full k-points, this state lies 363 meV per Fe below the state whose large Fe spins are parallel. The list leaves out further states, from −399 up.", "This order strains the crystal by up to 1.8%, which is averaged out in the structure above.", "Band gap (r²SCAN): none, so it is a metal. The density of states at the Fermi level, averaged over about 0.1 eV, is 0.50 per eV per atom."]}, "run_times": {"this_calculation": ["ABINIT, r²SCAN single point, 19 runs: from 47 s (4 atoms, 432 k-points, light settings) to 5.4 h (8 atoms, 1,372 k-points, spin-polarised) on 16 vCPUs, summing to 13 h.", "The learned potential PET-OMat, finite-difference Hessian to precondition DFT's relaxation, 8 runs: from 6 s to 13 s (both of those: 4 atoms) on 4 vCPUs, summing to 84 s.", "ABINIT, r²SCAN relaxation, 10 runs (spin-polarised): from 4.5 min (4 atoms, 7×7×7 k-mesh, 3 steps) to 4.8 h (8 atoms, 1,372 k-points, 2 steps) on 16 vCPUs, summing to 14 h.", "ABINIT, r²SCAN relaxation, with its SCF unconverged, 2 runs (4 atoms, 7×7×7 k-mesh, spin-polarised): 20 to 22 min each on 16 vCPUs (Intel Xeon).", "ABINIT, check of an input that wasn't run, unfinished, 3 runs: 1 to 2 s each on 16 vCPUs, summing to 5 s.", "ABINIT, r²SCAN single point, with its SCF unconverged, 2 runs (4 atoms, 5×5×5 k-mesh, spin-polarised, light settings): 18 to 19 min each on 16 vCPUs (AMD EPYC).", "ABINIT, r²SCAN single point with band energies (8 atoms, 1,372 k-points, bands at 123 k-points, spin-polarised): 38 min on 16 vCPUs (AMD EPYC).", "Together these used 465 vCPU-hours."]}}